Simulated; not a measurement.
{"formula": "NiPd6Sb", "space_group": "C2/m", "property": "relaxed structure and formation energy", "method": {"name": "r²SCAN", "program": "dft", "known_error": "On magnetic metals in our tests, it missed measured formation enthalpies by 0.08 eV per atom and volumes by 2% on average. Its competing phases and elements may have used any of our builds. Put on one zero, their energies agreed within 0.13 meV per atom in nine of ten, but about one magnetic run in fifty ended in another state."}, "notes": ["A learned potential took the relaxation's first steps, and DFT finished it. No distortion of lower symmetry was looked for, except any that an order of spins or orbitals brings, so the crystal may be unstable against one.", "The values with spin–orbit coupling rest on a further run, with no atom moved and the spins started along c. All the others leave it out.", "The hull is built from a list of measured and predicted phases of these elements, in the same method. Most of those were relaxed by a learned potential and then loosely by DFT, which in a few left the potential's cell as it was.", "In our tests the cohesive energies of 22 transition metals missed by 0.4 eV per atom on average, and a compound carries its elements' errors in proportion.", "The states at the Fermi level are averaged over about 0.1 eV.", "A label such as Pd1 counts that element's sites, in the structure's order.", "Our list of phases has no other structure of this formula, so none was compared.", "r²SCAN can give a metal moments that are too large, or that the real one lacks, and can choose the wrong order."], "caution": "Some of these results are doubtful; see the notes after them.", "values": {"formation_energy_eV_per_atom": -0.201, "energy_above_hull_meV_per_atom": 38, "cohesive_energy_eV_per_atom": 4.18, "band_gap_eV": 0.0, "states_at_fermi_level_per_eV_per_atom": 0.41, "unenhanced_sommerfeld_coefficient_mJ_per_K2_per_mol_of_atoms": 0.96, "density_g_per_cm3": 11.2, "volume_Å3_per_atom": 15.17, "magnetic_order": "ferromagnetic", "kind_of_order_is_decided_in_this_method": false, "net_moment_μB_per_formula_unit": 1.5, "formation_energy_with_spin_orbit_eV_per_atom": -0.197, "band_gap_with_spin_orbit_eV": 0.0, "states_at_fermi_level_with_spin_orbit_per_eV_per_atom": 0.43, "dimensions_of_bonding": 3, "is_polar": false, "nearest_neighbours_Å": {"Ni–Pd": 2.62, "Pd–Pd": 2.67, "Pd–Sb": 2.7}, "neighbours": {"Ni": "12 Pd at 2.62 to 2.86 Å [cuboctahedron]", "Pd1": "3 Ni (1 at 2.62 and 2 at 2.86 Å), 8 Pd at 2.67 to 2.84 Å and 1 Sb at 2.70 Å [cuboctahedron]", "Pd2": "1 Ni at 2.72 Å, 3 Sb (2 at 2.76 and 1 at 2.79 Å) and 8 Pd (2 at 2.78, 4 at 2.84 and 2 at 2.89 Å) [cuboctahedron]", "Pd3": "8 Pd at 2.67 to 2.84 Å, 2 Ni at 2.71 Å and 2 Sb at 2.96 Å [cuboctahedron]", "Sb": "12 Pd at 2.70 to 2.96 Å [cuboctahedron]"}, "shortest_distances_of_other_pairs_Å": {"Ni–Sb": 3.93}, "lowest_mixture_of_other_formulas": [{"formula": "Pd5Sb", "space_group": "C2/m", "share_of_atoms": 0.75, "formation_energy_eV_per_atom": -0.315, "structure_is_by_analogy": true}, {"formula": "NiPd3", "space_group": "P4/mmm", "share_of_atoms": 0.167, "formation_energy_eV_per_atom": -0.023, "structure_is_by_analogy": true}, {"formula": "Ni", "share_of_atoms": 0.083}], "energy_above_that_mixture_meV_per_atom": 38}, "structure": {"cell": {"a": 8.549, "b": 4.077, "c": 7.852, "beta": 117.49}, "sites": [["Ni", "2a", 0, 0, 0], ["Pd", "4i", 0.236, 0, 0.8753], ["Pd", "4i", 0.2545, 0, 0.372], ["Pd", "4i", 0.4947, 0, 0.7704], ["Sb", "2c", 0, 0, 0.5]], "relaxed_in": "r²SCAN", "before_relaxation": {"source": "a calculated one from the Alexandria database", "space_group": "C2/m", "cell": {"a": 8.644, "b": 4.098, "c": 7.916, "beta": 117.44}, "sites": [["Ni", "2a", 0, 0, 0], ["Pd", "4i", 0.2391, 0, 0.8756], ["Pd", "4i", 0.2526, 0, 0.3709], ["Pd", "4i", 0.4952, 0, 0.7667], ["Sb", "2c", 0, 0, 0.5]]}}, "notes_on_the_results": {"notes": ["Another state ties with parallel spins, which are shown by convention.", "The formation energy is relative to ferromagnetic fcc Ni, fcc Pd (ferromagnetic in r²SCAN, unlike the real metal; the moments lower that metal by about 10 meV per Pd atom) and rhombohedral Sb.", "The magnetic order is undecided, since the lowest states are too close to rank with confidence."]}, "run_times": {"relaxation_and_ground_state": ["The learned potential PET-OMat, first guess at the structure, which DFT may not use (8 atoms): 14 s on 4 vCPUs (AMD EPYC).", "r²SCAN single point, 2 runs (8 atoms): 11 s (81 k-points, spin-polarised) and 19 s (400 k-points, light settings) on 4 vCPUs (AMD EPYC).", "r²SCAN single point, 12 runs (spin-polarised): from 13 s (8 atoms, 400 k-points, light settings) to 88 s (16 atoms, 240 k-points, light settings) on 16 vCPUs, summing to 7.6 min.", "r²SCAN relaxation (8 atoms, 375 k-points, spin-polarised, 6 steps): 32 s on 16 vCPUs (AMD EPYC).", "r²SCAN single point with band energies (8 atoms, 768 k-points, bands at 505 k-points, spin-polarised): 50 s on 16 vCPUs (AMD EPYC).", "r²SCAN single point with density of states (8 atoms, 192 k-points, 1,536-point k-mesh for the density of states, spin-polarised): 22 s on 16 vCPUs (AMD EPYC).", "r²SCAN+SOC single point with density of states (8 atoms, 192 k-points, 1,536-point k-mesh for the density of states): 70 s on 16 vCPUs (AMD EPYC).", "Together these used 2.8 vCPU-hours."]}}